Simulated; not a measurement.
{"formula": "CaSbO3", "space_group": "R3", "property": "effective masses", "method": {"name": "r²SCAN without spin–orbit coupling or phonons, as the bare bands' conductivity masses, averaged over each edge's carriers at 300 K", "program": "The DFT code and BoltzTraP2 26.3.1", "known_error": "We have no test on bands as narrow as its holes', whose masses depend strongly on the functional, and whose real carriers often hop as small polarons, while in our tests the electrons' masses of 12 semiconductors were 8% off HSE06's."}, "notes": ["A carrier's mass is the harmonic mean over directions.", "The distance to the next band is the least at one k-point, among the states within 0.1 eV of the edge.", "Spin–orbit coupling on its heavy atoms can change the masses markedly.", "Coordinates of k are in the reciprocal axes of the conventional cell.", "The remaining notes are on the crystal's structure and ground state.", "The gap in r²SCAN is typically 20 to 30% too narrow, by our tests."], "values": {"electron_mass_mₑ": 1.0, "electron_masses_by_direction_mₑ": {"in the ab plane": 1.0, "along c": 1.1}, "electron_density_of_states_mass_mₑ": 1.0, "effective_density_of_conduction_states_at_300_K_per_cm3": 2.5e+19, "conduction_bottom_at": "zone-boundary point k = (0, 0, 1.5)", "distance_to_the_next_conduction_band_eV": 1.37, "hole_mass_mₑ": 7.0, "hole_masses_by_direction_mₑ": {"in the ab plane": 10, "along c": 4.3}, "hole_density_of_states_mass_mₑ": 16, "effective_density_of_valence_states_at_300_K_per_cm3": 1.6e+21, "valence_top_at": "near k = (0.19, 0.17, 1.44)", "distance_to_the_next_valence_band_eV": 1.71}, "structure": {"cell": {"a": 5.702, "c": 14.846}, "sites": [["Ca", "3a", 0, 0, 0], ["Ca", "3a", 0, 0, 0.2727], ["Sb", "3a", 0, 0, 0.4851], ["Sb", "3a", 0, 0, 0.784], ["O", "9b", 0.0703, 0.7327, 0.5519], ["O", "9b", 0.0801, 0.3774, 0.069]], "relaxed_in": "r²SCAN", "starting_structure": "a calculated one from the Open Quantum Materials Database"}, "ground_state": {"method": "r²SCAN", "program": "dft", "energy_above_hull_meV_per_atom": 136, "magnetic_order": "none"}, "run_times": {"this_property": ["r²SCAN single point with band energies, 3 runs (10 atoms, 4×4×4 k-mesh): from 7 s (bands at 1 k-point) to 20 s (bands at 94 k-points) on 4 vCPUs (AMD EPYC), summing to 45 s.", "r²SCAN single point with band energies, 3 runs (10 atoms, 4×4×4 k-mesh): from 11 s to 16 s (both of those: bands at 320 k-points) on 16 vCPUs (AMD EPYC), summing to 40 s.", "BoltzTraP2, band interpolation and Boltzmann transport (10 atoms, 2 bands, 402 irreducible k-points): 6 s on 4 vCPUs (Intel Xeon).", "Together these used 14 vCPU-minutes."]}}